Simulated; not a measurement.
{"series": "Permittivity and gap: rutile TiO₂ with 2 Y for Ti in 16 formula units, made neutral, in the lowest arrangement found, stress-free", "what_changes": "what makes it neutral", "about": "These values are gathered from the members' own records, and the series may have further members that aren't given here. A pair of members is compared in the methods that have both. The methods disagree on it if two put it in opposite orders, each by more than any stated margin, and it's otherwise too close to tell if one is within that margin. Signs are counted likewise. A percentage is null where the mean size is within the margin. Agreement between methods doesn't show that they're right.", "quantities": [{"quantity": "1000 over the mean static permittivity", "methods_and_checks": ["DFT in VASP at 0 K, in small ordered cells, from structures that the learned potential PET-MAD proposed. Each functional has its own relaxations. A ferroelectric cell's permittivity is that of one frozen domain. So a dopant or strain that makes it more polar can lower it here, and yet raise it at room temperature, by bringing the Curie point nearer. No such permittivity has a check against measurements. Of the checks against measurements that bear on such cells, r²SCAN+rVV10 passed 1 and missed 3, as the members' records say. It missed the check of changes with doping and alloying. A doped cell is one arrangement in one shape of cell, either of which can decide the sign of a change. Undoped rutile TiO₂ is much too soft here. Its permittivity in r²SCAN+rVV10 is about 270 along a and 440 along c, against a measured 90 and 167 at room temperature, and 115 and 251 at 4 K (Samara and Peercy). So it probably turns polar too readily with strain or dopants. In PBEsol even the stress-free crystal distorts, by its vibration at (½, ½, ¼), which the real one doesn't."], "members": [{"member": "1 Mo for Ti", "note": "As the cell repeats, its added Y and Mo atoms form endless rows of sites under 4.7 Å apart. By formal charges, its ions' shifts give a polarisation in µC/cm² of 10.3 in r²SCAN+rVV10, 10.1 in PBEsol and 8.1 in the LDA. Its own record lists a doubt.", "r²SCAN+rVV10": 6.8, "PBEsol": 6.5, "LDA": 6.6}, {"member": "1 O vacancy", "note": "As the cell repeats, its added Y atoms form endless rows of sites under 4.7 Å apart. By formal charges, its ions' shifts give a polarisation in µC/cm² of 11.9 in r²SCAN+rVV10, 13.3 in PBEsol and 10.4 in the LDA. Its own record lists a doubt.", "r²SCAN+rVV10": 11.8, "PBEsol": 11.6, "LDA": 10.6}, {"member": "1 W for Ti", "note": "As the cell repeats, its added Y and W atoms form endless rows of sites under 4.7 Å apart. By formal charges, its ions' shifts give a polarisation in µC/cm² of 11.6 in r²SCAN+rVV10, 14.6 in PBEsol and 8 in the LDA. Its own record lists a doubt.", "r²SCAN+rVV10": 6.1, "PBEsol": 6.9, "LDA": 6.5}], "agreement": {"margin": 0.4, "all methods": {"on_each_member's_sign": {"agree": 3, "disagree": 0}, "on_each_pair's_order": {"agree": 2, "disagree": 0, "too_close_to_tell": 1}}, "PBEsol against r²SCAN+rVV10": {"on_each_member's_sign": {"agree": 3, "disagree": 0}, "on_each_pair's_order": {"agree": 2, "disagree": 0, "too_close_to_tell": 1}, "mean_difference": 0.1, "mean_absolute_difference_as_percent_of_the_mean_size": 5.3, "mean_absolute_difference_in_changes_between_members_as_percent_of_their_mean_size": 19.3}, "LDA against r²SCAN+rVV10": {"on_each_member's_sign": {"agree": 3, "disagree": 0}, "on_each_pair's_order": {"agree": 2, "disagree": 0, "too_close_to_tell": 1}, "mean_difference": -0.333, "mean_absolute_difference_as_percent_of_the_mean_size": 7.3, "mean_absolute_difference_in_changes_between_members_as_percent_of_their_mean_size": 28.1}}}, {"quantity": "the permittivity between fields of ±1 MV/cm along the most polarisable axis", "methods_and_checks": ["DFT in VASP at 0 K, in small ordered cells, from structures that the learned potential PET-MAD proposed. Each functional has its own relaxations. Of the checks against measurements that bear on such cells, r²SCAN+rVV10 passed none and missed 1, as the members' records say. A doped cell is one arrangement in one shape of cell, either of which can decide the sign of a change."], "members": [{"member": "1 Mo for Ti", "note": "As the cell repeats, its added Y and Mo atoms form endless rows of sites under 4.7 Å apart. The field switches it in every functional. Its own record lists a doubt.", "r²SCAN+rVV10": 276.0, "PBEsol": 334.0, "LDA": 253.0}, {"member": "1 O vacancy", "note": "As the cell repeats, its added Y atoms form endless rows of sites under 4.7 Å apart. The field switches it in the LDA. Its own record lists a doubt.", "r²SCAN+rVV10": 195.0, "PBEsol": 206.0, "LDA": 192.0}, {"member": "1 W for Ti", "note": "As the cell repeats, its added Y and W atoms form endless rows of sites under 4.7 Å apart. Its own record lists a doubt.", "r²SCAN+rVV10": 165.0, "PBEsol": 170.0, "LDA": 136.0}], "agreement": {"margin": 7.6, "all methods": {"on_each_member's_sign": {"agree": 3, "disagree": 0}, "on_each_pair's_order": {"agree": 3, "disagree": 0}}, "PBEsol against r²SCAN+rVV10": {"on_each_member's_sign": {"agree": 3, "disagree": 0}, "on_each_pair's_order": {"agree": 3, "disagree": 0}, "mean_difference": 24.7, "mean_absolute_difference_as_percent_of_the_mean_size": 11.6, "mean_absolute_difference_in_changes_between_members_as_percent_of_their_mean_size": 47.7}, "LDA against r²SCAN+rVV10": {"on_each_member's_sign": {"agree": 3, "disagree": 0}, "on_each_pair's_order": {"agree": 3, "disagree": 0}, "mean_difference": -18.3, "mean_absolute_difference_as_percent_of_the_mean_size": 8.6, "mean_absolute_difference_in_changes_between_members_as_percent_of_their_mean_size": 23.4}}}, {"quantity": "the gap, in eV", "methods_and_checks": ["DFT in VASP at 0 K, in small ordered cells, from structures that the learned potential PET-MAD proposed. Each functional has its own relaxations, but for the hybrids and any G₀W₀, which are on the r²SCAN+rVV10 structures. Of the checks against measurements that bear on such cells, HSE06 passed 1 and missed none, as the members' records say. A doped cell is one arrangement in one shape of cell, either of which can decide the sign of a change."], "members": [{"member": "1 Mo for Ti", "note": "As the cell repeats, its added Y and Mo atoms form endless rows of sites under 4.7 Å apart. Its own record lists a doubt.", "r²SCAN+rVV10": 2.09, "PBEsol": 1.81, "LDA": 1.72, "HSE06": 3.08, "dielectric-dependent hybrid": 2.96}, {"member": "1 O vacancy", "note": "As the cell repeats, its added Y atoms form endless rows of sites under 4.7 Å apart. Its own record lists a doubt.", "r²SCAN+rVV10": 2.51, "PBEsol": 2.15, "LDA": 2.11, "HSE06": 3.72, "dielectric-dependent hybrid": 3.55}, {"member": "1 W for Ti", "note": "As the cell repeats, its added Y and W atoms form endless rows of sites under 4.7 Å apart. Its own record lists a doubt.", "r²SCAN+rVV10": 2.31, "PBEsol": 1.98, "LDA": 1.89, "HSE06": 3.43, "dielectric-dependent hybrid": 3.22}], "agreement": {"margin": 0.02, "all methods": {"on_each_member's_sign": {"agree": 3, "disagree": 0}, "on_each_pair's_order": {"agree": 3, "disagree": 0}}, "PBEsol against r²SCAN+rVV10": {"on_each_member's_sign": {"agree": 3, "disagree": 0}, "on_each_pair's_order": {"agree": 3, "disagree": 0}, "mean_difference": -0.323, "mean_absolute_difference_as_percent_of_the_mean_size": 14.0, "mean_absolute_difference_in_changes_between_members_as_percent_of_their_mean_size": 19.0}, "LDA against r²SCAN+rVV10": {"on_each_member's_sign": {"agree": 3, "disagree": 0}, "on_each_pair's_order": {"agree": 3, "disagree": 0}, "mean_difference": -0.397, "mean_absolute_difference_as_percent_of_the_mean_size": 17.2, "mean_absolute_difference_in_changes_between_members_as_percent_of_their_mean_size": 11.9}, "HSE06 against r²SCAN+rVV10": {"on_each_member's_sign": {"agree": 3, "disagree": 0}, "on_each_pair's_order": {"agree": 3, "disagree": 0}, "mean_difference": 1.11, "mean_absolute_difference_as_percent_of_the_mean_size": 48.0, "mean_absolute_difference_in_changes_between_members_as_percent_of_their_mean_size": 52.4}, "dielectric-dependent hybrid against r²SCAN+rVV10": {"on_each_member's_sign": {"agree": 3, "disagree": 0}, "on_each_pair's_order": {"agree": 3, "disagree": 0}, "mean_difference": 0.94, "mean_absolute_difference_as_percent_of_the_mean_size": 40.8, "mean_absolute_difference_in_changes_between_members_as_percent_of_their_mean_size": 40.5}}}]}